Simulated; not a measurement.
{"formula": "Na2TiGeO5", "space_group": "P4/nmm", "property": "surface energy and band edges", "of": {"face": "(1 0 0)", "termination": "half a plane of Na, with O at 0.23 Å beneath it as cut"}, "method": {"name": "r²SCAN on a slab, with HSE06 for the band edges that are marked so", "program": "dft", "known_error": "In our tests on ten faces, ionisation energies were on average 0.4 eV off in HSE06 and 0.8 in r²SCAN, and up to 1.1 and 1.7 too low (MgO), and seven faces' affinities 0.3 and 0.4 eV off on average, and up to 0.9 and 1.2; the surface energy is untested."}, "notes": ["The band edges are the crystal's own, and leave out the face's states in the gap.", "The cut leaves half of one plane on each side, and a face that ends in a whole plane can have very different values.", "The cut breaks 17.6 Na–O (2.29 to 2.65 Å) and 5.9 Ti–O (1.99 Å) bonds per nm², for the two new faces together.", "The slab is bare and stoichiometric. A learned potential (PET-OMat) chose its cut and starting positions, from which r²SCAN relaxed it, with its middle held. A reconstruction may have been missed.", "The remaining notes are on the crystal's structure and ground state.", "In a wide-gap oxide of Ti, V, Nb, Ta, Mo or W, the gap in r²SCAN is typically 0 to 15% below the measured edge of absorption, by our tests."], "structure": {"origin_choice": 2, "cell": {"a": 6.643, "c": 5.139}, "sites": [["Na", "4d", 0, 0, 0], ["Ti", "2c", 0.25, 0.25, 0.4272], ["Ge", "2b", 0.75, 0.25, 0.5], ["O", "2c", 0.25, 0.25, 0.7591], ["O", "8i", 0.25, 0.534, 0.3047]], "relaxed_in": "r²SCAN", "starting_structure": "a measured one from the Crystallography Open Database", "slab": {"atoms": 54, "thickness_A": 19.9, "surface_cell": {"a": 5.14, "b": 6.64, "gamma": 90.0}}}, "values": {"surface_energy_J_per_m2": 1.07, "ionisation_energy_eV": 6.02, "electron_affinity_eV": 2.16, "ionisation_energy_hse06_eV": 6.9, "electron_affinity_hse06_eV": 1.57, "gap_at_face_eV": 3.31, "filled_surface_states_above_valence_top_eV": 0.43, "empty_surface_states_below_conduction_bottom_eV": 0.12, "tensile_surface_stress_averaged_over_directions_N_per_m": 1.9, "outer_atoms_move_out_from_slab_middle_A": {"Na": -0.08}}, "ground_state": {"method": "r²SCAN", "program": "dft", "energy_above_hull_meV_per_atom": 0, "magnetic_order": "none"}, "run_times": {"this_property": ["The learned potential PET-OMat, first guess at the structure, which DFT may not use (18 atoms): 16 s on 4 vCPUs (AMD EPYC).", "The learned potential PET-OMat, screening and relaxations of candidate slabs, 3 runs (at most 128 atoms): from 73 s (1 face) to 6.5 min (12 faces) on 16 vCPUs (Intel Xeon), summing to 9.3 min.", "r²SCAN relaxation in a fixed cell, 6 runs (cell with vacuum): from 12 s (36 atoms, 9 k-points, 5 steps) to 38 s (90 atoms, 6 k-points, 5 steps) on 16 vCPUs (AMD EPYC), summing to 2.4 min.", "r²SCAN single point, 5 runs (cell with vacuum): from 14 s (36 atoms, 16 k-points) to 50 s (90 atoms, 12 k-points) on 16 vCPUs (AMD EPYC), summing to 2.2 min.", "r²SCAN single point, 7 runs: from 9 s (18 atoms, 80 k-points) to 35 s (36 atoms, 16 k-points, cell with vacuum) on 4 vCPUs (AMD EPYC), summing to 2.1 min.", "r²SCAN single point with band energies, 3 runs (cell with vacuum): from 33 s (54 atoms, 16 k-points, bands at 10 k-points) to 1.9 min (90 atoms, 12 k-points, bands at 16 k-points) on 16 vCPUs (AMD EPYC), summing to 3.4 min.", "r²SCAN single point with band energies, 2 runs (18 atoms, 36 k-points, bands at 1 k-point): 8 s each on 4 vCPUs (AMD EPYC).", "HSE06 single point with band energies (18 atoms, 36 k-points, bands at 1 k-point): 11 s on 16 vCPUs (AMD EPYC).", "HSE06 single point, 3 runs (cell with vacuum): from 31 s (36 atoms, 4 k-points) to 55 s (54 atoms, 4 k-points) on 16 vCPUs (AMD EPYC), summing to 2.3 min.", "Together these used 5.4 vCPU-hours.", "These runs were for 3 cuts of its faces together."]}}